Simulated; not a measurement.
{"formula": "Ra2UZrO6", "space_group": "Fm-3m", "property": "relaxed structure and formation energy", "method": {"name": "r²SCAN+U (U = 1 eV on uranium)", "program": "dft", "known_error": "On oxides and halides of Ce and uranium in our tests, it missed measured formation enthalpies by 0.04 eV per atom on average."}, "notes": ["DFT took every step of the relaxation. No distortion of lower symmetry was looked for, except any that an order of spins or orbitals brings, so the crystal may be unstable against one.", "The values with spin–orbit coupling rest on a further run, with no atom moved and the spins started along c. All the others leave it out.", "The hull is built from a list of measured and predicted phases of these elements, in the same method. Most of those were relaxed by a learned potential and then loosely by DFT, which in a few left the potential's cell as it was.", "The energies of the metals with a U, and of O₂, F₂ and Cl₂, each have a shift that is fitted to measured formation enthalpies.", "Our list of phases has no other structure of this formula, so none was compared.", "Nearly all the compounds of Ra from which the hull is built are copies of like elements' compounds, so a missing competing phase is likelier than usual.", "The moments on uranium are the spins alone, without the orbital moment, which opposes the spin and is usually as large or larger. The real moments on uranium, and their order, may be quite different, or they may vanish.", "Radium and uranium have no stable isotopes, so this crystal is radioactive.", "Its gap is called direct or indirect in the zone of the magnetic cell, which is twice as large as the crystal's primitive cell and folds its bands.", "The formation energy isn't corrected for spin–orbit coupling.", "In our tests on UO₂, CeO₂ and CeF₃, the gap in r²SCAN+U was about 1 to 3 eV too narrow (against the measured gaps in Chen and Kaltsoyannis, J. Phys. Chem. C 126, 11426, 2022; Lukens et al., Chemical Science, 2023; and Itoh et al., Journal of Luminescence, 2009).", "With spin–orbit coupling a gap in r²SCAN+U is usually too narrow, so it needn't be nearer the real one than the gap without.", "r²SCAN+U can choose the wrong magnetic order, or give one to a crystal that really has none."], "caution": "Some of these results are doubtful; see the notes after them.", "values": {"formation_energy_eV_per_atom": -3.49, "energy_above_hull_meV_per_atom": 4, "band_gap_eV": 1.59, "gap_is_direct": true, "least_direct_gap_eV": 1.59, "density_g_per_cm3": 8.74, "volume_Å3_per_atom": 16.67, "magnetic_order": "antiferromagnetic", "kind_of_order_is_decided_in_this_method": true, "net_moment_μB_per_formula_unit": 0.0, "band_gap_with_spin_orbit_eV": 1.37, "dimensions_of_bonding": 3, "is_polar": false, "nearest_neighbours_Å": {"Zr–O": 2.11, "U–O": 2.25, "Ra–O": 3.09}, "neighbours": {"Ra": "12 O at 3.09 Å [RaO₁₂ cuboctahedron]", "U": "6 O at 2.25 Å [UO₆ octahedron]", "Zr": "6 O at 2.11 Å [ZrO₆ octahedron]", "O": "1 Zr at 2.11 Å, 1 U at 2.25 Å and 4 Ra at 3.09 Å"}, "shortest_distances_of_other_pairs_Å": {"Ra–U": 3.78, "Ra–Zr": 3.78}, "lowest_mixture_of_other_formulas": [{"formula": "RaUO3", "space_group": "Pnma", "share_of_atoms": 0.5, "formation_energy_eV_per_atom": -3.38, "structure_is_by_analogy": true}, {"formula": "RaZrO3", "space_group": "Pm-3m", "share_of_atoms": 0.5, "formation_energy_eV_per_atom": -3.608, "structure_is_by_analogy": true}], "energy_above_that_mixture_meV_per_atom": 4}, "structure": {"cell": {"a": 8.736}, "sites": [["Ra", "8c", 0.25, 0.25, 0.25], ["U", "4a", 0, 0, 0], ["Zr", "4b", 0.5, 0.5, 0.5], ["O", "24e", 0.2581, 0, 0]], "relaxed_in": "r²SCAN+U (U = 1 eV on uranium)", "before_relaxation": {"source": "a guess, made by putting other elements into another crystal's structure, with its cell estimated from like compounds, by learned potentials and a fit to DFT's volumes", "space_group": "Fm-3m", "cell": {"a": 8.691}, "sites": [["Ra", "8c", 0.25, 0.25, 0.25], ["U", "4a", 0, 0, 0], ["Zr", "4b", 0.5, 0.5, 0.5], ["O", "24e", 0.2553, 0, 0]]}}, "notes_on_the_results": {"notes": ["The lowest orders that were compared lie within 1 meV per magnetic atom of each other, so in this method the crystal would order only below about 10 K, if at all, unless other pairs of spins couple more strongly.", "Through its 12 O, Ra shares faces with 6 Ra, 4 U and 4 Zr, and corners with 12 Ra. Through its 6 O, U shares faces with 8 Ra, and corners with 6 Zr. Through its 6 O, Zr shares faces with 8 Ra, and corners with 6 U.", "The formation energy is relative to bcc Ra, uranium's fitted energy, ω-Zr (not its usual form) and O₂'s fitted energy.", "The relaxed crystal is itself among the listed phases, one built by analogy with a form of Ba₂UZrO₆.", "An order of the f orbitals strains the crystal by up to 0.5% and shifts atoms by up to 0.01 Å, which is averaged out in the structure that is given.", "Occupations of the f shells' natural orbitals, out of 1 for each spin, with U = 1 eV on uranium: U, majority 0.99, 0.98, 0.14 × 2, 0.09, 0.05 × 2 and minority 0.10 × 3, 0.05 × 2, 0.04, 0.00. These 5f orbitals are found without spin–orbit coupling, which would mix them, so the real states are combinations of them.", "The electrons with a U may settle in several states, and this is the lowest that a search found in this cell. The orbitals with a U have less symmetry than the starting structure, and the atoms were free to follow."]}, "run_times": {"relaxation_and_ground_state": ["r²SCAN+U single point, 13 runs: from 10 s (10 atoms, 4×4×4 k-mesh, light settings) to 67 s (10 atoms, 4×4×4 k-mesh, spin-polarised) on 4 vCPUs (Intel Xeon), summing to 8.1 min.", "r²SCAN+U single point (20 atoms, 108 k-points, spin-polarised): 13 s on 16 vCPUs (AMD EPYC).", "r²SCAN+U search for the lowest filling of the orbitals, 3 runs (16 k-points, spin-polarised, light settings): from 15 s to 78 s (both of those: 10 atoms) on 4 vCPUs (Intel Xeon), summing to 2.1 min.", "r²SCAN+U relaxation, 2 runs (10 atoms, spin-polarised): 3.0 min (5×5×5 k-mesh, 9 steps) and 5.2 min (4×4×4 k-mesh, 8 steps) on 4 vCPUs (Intel Xeon).", "r²SCAN+U relaxation, 2 runs (10 atoms, spin-polarised): 30 s (6×6×6 k-mesh, 2 steps) and 42 s (5×5×5 k-mesh, 4 steps) on 16 vCPUs (Intel Xeon).", "r²SCAN+U single point with band energies, 2 runs (20 atoms, 108 k-points, spin-polarised): 27 s (bands at 40 k-points) and 29 s (bands at 6 k-points) on 16 vCPUs (Intel Xeon).", "r²SCAN+U single point with band energies (20 atoms, 25 k-points, bands at 10 k-points, spin-polarised): 86 s on 4 vCPUs (Intel Xeon).", "r²SCAN+U+SOC single point with band energies, 2 runs (20 atoms, 25 k-points): 3.4 min (bands at 10 k-points) and 14 min (with a search for the band edges over many further k-points) on 16 vCPUs (Intel Xeon).", "Together these used 6.5 vCPU-hours."]}}